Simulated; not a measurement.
{"title": "Electromigration: the electrons' wind on dissolved Zn as it jumps into a vacancy of Ta", "method": "Plane-wave PAW DFT, at 570 eV with a Fermi–Dirac smearing of 0.1 eV and no spin–orbit coupling, in a cell of 64 sites at the cold lattice. r²SCAN relaxed this named jump's ends, from shaken starts, and its path, by a nudged elastic band of five images, and searched its start and top for lower electronic states. Other routes through the crystal weren't searched here. On a spline through that band, and with no further relaxation, 11 images (half of them by symmetry) gave self-consistent Hamiltonians on 5×5×5 k-points, which the program projected on s, p and d orbitals on 2×2×2. The highest energy is that of a parabola through the top three. The wind is from our own script, and not from that program. It sets each Hamiltonian into the infinite crystal, solves for the scattered waves at the Fermi level (broadened by 0.06 eV) to all orders, fills them as a current would with one relaxation time for all, and sums their work on the atom and its yielding neighbours. Between images it interpolates the Hamiltonians by a cubic, and takes more points of that wherever the force peaks. PBEsol, RPBE and LAK take the same path, scaled to each one's own volume of the crystal, and start from the same spin state. This is a jump in the bulk, whereas atoms in a thin line mostly move along its boundaries and faces. LAK's energies aren't given.", "our tests": "From cells of 64 sites to ones of 108 or 125, r²SCAN's K changed by 1 to 11% for the own atoms of Al, Cu and Mo, by 9 µΩ·cm (over half of a value near zero) for Rh's, and by 40% for Ni in NiAl. From about 100 sites to twice as many, it changed by 7% for that jump and by 4% for one of Al in CuAl2. Twice as many images changed it by 2% or less for Mn in Cu and Nb in Al3Nb, by 3 and 12 µΩ·cm (17% and nearly all, of values near zero) for Ir in IrAl and Rh in RhSi, and by 6 to 48% for Co in Cu, Rh, Ir, W and Co2Si, whose electronic state seems to switch on the way. A band of 11 images changed it by at most 5% in five crooked jumps, and twice the broadening raised Mo's by 11%. On unrelaxed jumps in PBEsol, a rough second route through the program's own linear response gave the force at the top within about 15% in Cu and Al and 35% in Mo. The single relaxation time is untested, and matters most where electrons and holes nearly cancel.", "lab check": "This method missed its lab check. Against 14 firmly measured effective charges times resistivities, nearly all in noble or simple metals, the main method had the wrong sign in 1 (sodium, whose cold cell distorted), and erred by a factor of 1.7 on average, with a wrong sign counted as tenfold. Against 14 less certain ones it had the wrong sign in 4, and the factor was 3.3. In transition metals its sign was wrong in 3 of 4. Most measurements include the direct force, and laboratories differ severalfold. We found none for Ru, Mo, Rh, Ir, W or a compound.", "host": {"formula": "Ta", "structure": "bcc", "space group": "Im-3m (229)", "a, b and c in r²SCAN, Å": [3.305, 3.305, 3.305]}, "jump": {"sites": "from the Ta site to another", "length, Å": 2.86, "in units of a, b and c": [0.5, 0.5, 0.5]}, "result": {"about": "K is the current's work over the whole jump, divided by the jump's length, the charge e and the current density. It's negative where the atom is pushed along the electrons' flow, towards the anode, and K over the metal's resistivity is the wind's part of this jump's effective charge Z*. The field's direct force isn't in it. An element's measured Z* combines all the jumps that carry it through the crystal, and a solute's also has the flow of vacancies around it.", "the wind's coefficient K, in µΩ·cm, for a current along the jump": {"r²SCAN": 64, "PBEsol": 66, "RPBE": 65, "LAK": 47}, "K with the Fermi level 0.05 eV lower and higher, in r²SCAN": [66, 63], "direction": "As calculated, with the current along the jump, the wind pushes it against the electrons' flow in each method, and their range is 31% of their mean. K's real sign may be the opposite, since this method often had the wrong sign against the few, uncertain measurements in transition metals.", "the size of its mean force at 10 MA/cm², in r²SCAN, eV/µm": 0.064, "the highest energy over the start, with no current, eV": {"r²SCAN": 0.64, "PBEsol": 0.6, "RPBE": 0.51}, "rates": {"about": "The common logarithm of (kT/h) exp(−E/kT), per second, for this jump once the vacancy is there, with the highest energy as E. The prefactor is assumed, so it may be a power of ten or two off. In our tests, larger cells changed such barriers by up to 7%, or by up to about 2.5 powers of ten at 105 °C.", "105 °C": {"r²SCAN": 4.4, "PBEsol": 4.9, "RPBE": 6.1}, "400 °C": {"r²SCAN": 8.4, "PBEsol": 8.7, "RPBE": 9.3}}}, "along the path, in r²SCAN": {"the atom's progress along the jump at each image, Å": [0.01, 0.28, 0.56, 0.85, 1.14, 1.43, 1.73, 2.02, 2.31, 2.59, 2.85], "energy at each image, eV": [0.0, 0.08, 0.24, 0.42, 0.58, 0.64, 0.58, 0.42, 0.24, 0.08, 0.0], "K in each stretch between images, µΩ·cm": [156, 113, 54, 14, -3, -3, 14, 54, 113, 156], "its nearest atoms in r²SCAN, Å": {"at the start": ["3 Ta at 2.85", "3 Ta at 2.88", "1 Ta at 2.95", "3 Ta at 3.21", "2 Ta at 3.32", "1 Ta at 3.33"], "at the top": ["4 Ta at 2.76", "2 Ta at 2.77"]}, "the whole defect's resistivity, µΩ·cm per at.%": {"by our script, with Ziman's formula, along the jump": {"at the start": 10.3, "at the middle image": 10.0}, "at the start, as a mean over directions": {"by that formula": 10.3, "by the program's own solver, in r²SCAN": 10.0}}}, "series": ["The electrons' wind on dissolved Zn in conductors for wiring", "The electrons' wind on atoms that jump 2.86 Å into a vacancy of Ta"], "structures, in r²SCAN": {"crystal": {"primitive vectors, Å": [[-1.6527, 1.6527, 1.6527], [1.6527, -1.6527, 1.6527], [1.6527, 1.6527, -1.6527]], "atoms, Å": ["Ta 0 0 0"], "supercell, in primitive vectors": [[4, 0, 0], [0, 4, 0], [0, 0, 4]]}, "the jump's two sites, Å": [[0.0, 0.0, 0.0], [1.6527, 1.6527, 1.6527]], "the atom and its nearest at the start, from its first site": ["Zn 0.007 0.007 0.005", "Ta -1.638 -1.638 1.649", "Ta 1.652 -1.637 -1.638", "Ta -1.639 1.651 -1.639", "Ta 1.637 1.633 -1.721", "Ta -1.725 1.633 1.634", "Ta 1.638 -1.722 1.635", "Ta -1.699 -1.701 -1.698", "Ta 0.106 3.211 0.105", "Ta 0.106 0.108 3.212", "Ta 3.218 0.104 0.103", "Ta -0.023 -0.024 -3.315", "Ta -0.023 -3.317 -0.023", "Ta -3.319 -0.025 -0.025", "Ta 0.055 3.237 3.236", "Ta 3.237 0.057 3.238", "Ta 3.241 3.239 0.052"], "the atom and its nearest at the top, from its first site": ["Zn 0.826 0.826 0.826", "Ta 1.604 1.6 -1.71", "Ta 1.606 -1.709 1.604", "Ta 0.046 3.362 0.049", "Ta 0.049 0.052 3.363", "Ta 3.365 0.049 0.049", "Ta -1.713 1.604 1.604", "Ta -1.549 1.572 -1.55", "Ta 3.202 0.081 3.202", "Ta 0.079 3.203 3.204", "Ta 1.574 -1.55 -1.551", "Ta -1.552 -1.552 1.577", "Ta 3.205 3.205 0.076", "Ta 3.256 3.256 3.254", "Ta -1.603 -1.603 -1.601", "Ta 1.655 5.037 1.654", "Ta -0.002 -3.385 -0.002", "Ta -3.386 -0.004 -0.003", "Ta 5.039 1.657 1.656", "Ta 1.656 1.656 5.04", "Ta -0.003 -0.004 -3.387"]}, "run_times": ["r²SCAN relaxation of the perfect crystal (1 atoms): 8 s on 8 vCPUs (AMD EPYC).", "r²SCAN relaxations and nudged elastic band in the DFT code, in which at least one calculation stopped for want of memory (63 atoms): 3,458 s on 16 vCPUs (AMD EPYC).", "r²SCAN relaxations and nudged elastic band in the DFT code (63 atoms): 207 s on one H100.", "r²SCAN single points along a jump, with their models in local orbitals, in the DFT code (63 atoms): 2,030 s on 16 vCPUs (Intel Xeon 6975P-C).", "PBEsol stresses of the perfect crystal, for its volume, in the DFT code (1 atoms): 8 s on 8 vCPUs (AMD EPYC).", "PBEsol single points along a jump, with their models in local orbitals, in the DFT code (63 atoms): 2,075 s on 16 vCPUs (Intel Xeon Platinum 8488C).", "RPBE stresses of the perfect crystal, for its volume, in the DFT code (1 atoms): 8 s on 8 vCPUs (AMD EPYC).", "RPBE single points along a jump, with their models in local orbitals, in the DFT code (63 atoms): 2,159 s on 16 vCPUs (Intel Xeon Platinum 8488C).", "LAK stresses of the perfect crystal, for its volume, in the DFT code (1 atoms): 8 s on 8 vCPUs (AMD EPYC).", "LAK single points along a jump, with their models in local orbitals, in the DFT code (63 atoms): 1,726 s on 16 vCPUs (Intel Xeon 6975P-C).", "r²SCAN residual resistivity in the DFT code (63 atoms): 327 s on 16 vCPUs (AMD EPYC 9755)."]}